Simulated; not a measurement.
{"formula": "Bi2CuMnO6", "space_group": "C2/m", "property": "electric field gradients and quadrupole couplings", "method": {"name": "r²SCAN+U (U = 3 eV on Cu and 1.7 eV on Mn)", "program": "dft", "known_error": "In our tests on 74 crystals, none a known magnet or with a U, 83 quadrupole couplings lay typically 10% from the measured ones, but small ones can be far off, and in four salts with nearly degenerate d orbitals Fe's Mössbauer splittings were mostly 1.6 to 3 times too large."}, "notes": ["The gradients are for atoms at rest. Vzz is the tensor's principal value of largest size. A coupling is the size of eQVzz/h, for the isotope's tabulated quadrupole moment Q (Stone, IAEA, INDC(NDS)-0833, 2021, and for Bi arXiv:2503.19488). A site's number counts its element's sites in the structure's order. The gradients are calculated with harder PAW data than usual, which can change the gradients at elements other than Bi by about a tenth.", "Spin–orbit coupling is left out, which can move the gradients at and beside Bi. In our tests it moved some heavy elements' by next to nothing, and Bi's in Bi₂Se₃ by over half.", "The remaining notes are on the crystal's structure and ground state.", "In our tests on ten oxides and oxychlorides of divalent Cu, the gap in r²SCAN with a U missed measured ones by 0.4 eV on average, and was from 1.0 too narrow to 0.4 too wide.", "r²SCAN+U can choose the wrong magnetic order, or give one to a crystal that really has none.", "Where Cu is beyond divalent, the gap and the moments can be false: r²SCAN with a U gave both to LaCuO₃, whose films are paramagnetic metals (Wang et al., arXiv:2504.07369, 2025)."], "caution": "The crystal's structure or ground state is in some doubt; see the notes after the results.", "structure": {"cell": {"a": 9.879, "b": 5.294, "c": 5.118, "beta": 114.85}, "sites": [["Bi", "4i", 0.2485, 0, 0.7277], ["Cu", "2a", 0, 0, 0], ["Mn", "2d", 0, 0.5, 0.5], ["O", "4i", 0.3056, 0, 0.2037], ["O", "8j", 0.0709, 0.2546, 0.3074]], "relaxed_in": "r²SCAN+U (U = 3 eV on Cu and 1.7 eV on Mn)", "starting_structure": "a calculated one from the Alexandria database"}, "values": {"sites": {"Bi": {"Vzz_1e21_V_per_m2": 17.1, "asymmetry": 0.44, "Vzz_axis": "along b", "isotope": "209Bi", "quadrupole_coupling_size_MHz": 174, "highest_NQR_line_MHz": 28.5}, "Cu": {"Vzz_1e21_V_per_m2": -8.79, "asymmetry": 0.07, "isotope": "63Cu", "quadrupole_coupling_size_MHz": 46.8, "highest_NQR_line_MHz": 23.4}, "Mn": {"Vzz_1e21_V_per_m2": -4.35, "asymmetry": 0.31, "isotope": "55Mn", "quadrupole_coupling_size_MHz": 34.7, "highest_NQR_line_MHz": 10.2}, "O1": {"Vzz_1e21_V_per_m2": 5.2, "asymmetry": 0.07, "isotope": "17O", "quadrupole_coupling_size_MHz": 3.22, "highest_NQR_line_MHz": 0.964}, "O2": {"Vzz_1e21_V_per_m2": -6.64, "asymmetry": 0.74, "isotope": "17O", "quadrupole_coupling_size_MHz": 4.11, "highest_NQR_line_MHz": 1.14}}}, "ground_state": {"method": "r²SCAN+U", "program": "dft", "energy_above_hull_meV_per_atom": 74, "magnetic_order": "antiferromagnetic"}, "notes_on_the_results": {"notes": ["By Löwdin's projections, Bi's p orbital along the axis of Vzz holds 0.53 electrons, and the two across it 0.55 each on average. These counts move charge from anions to cations, so they compare only between sites with like neighbours, and to about 0.03 electron. In our tests an imbalance of under 0.2 electron followed the gradient poorly.", "The gradients are those of the magnetic state, whose order, uneven filling of the orbitals or slight distortion can give a site a gradient or an asymmetry that the structure's symmetry forbids. Where it makes a site's atoms differ, the largest is given. Vzz runs from +14.7 to +17.1 at Bi, from +5.04 to +5.20 at O1 and from −6.64 to −6.06 at O2. An NQR line leaves out the hyperfine field of that order, which would split it.", "The remaining notes are on the crystal's structure and ground state.", "The electrons with a U may settle in several states, and this is the lowest that a search found in this cell."]}, "run_times": {"this_property": ["r²SCAN+U single point with electric field gradients (20 atoms, 192 k-points, spin-polarised, 800 eV cutoff): 81 s on 16 vCPUs (AMD EPYC).", "r²SCAN+U single point (20 atoms, 192 k-points, spin-polarised): 72 s on 16 vCPUs (AMD EPYC).", "Together these used 41 vCPU-minutes."]}}